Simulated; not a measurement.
{"material": "Al(001) on PtSi(210) (MnP structure)", "family": "metal films on ceramics with which they would react", "design": {"metal": "Al(001)", "substrate": "PtSi(210)"}, "interface": "Al(001) on PtSi(210) (MnP structure)", "metal_structure": "fcc", "model": "A clean film on a clean face, at 0 K. It is strained to a common cell with at least six of its atoms to a layer, and never to a smaller one or a multiple of that, even where the two lattices match, so it usually meets the face at many different sites. The work of adhesion is the work to part them, or twice the metal's surface energy if that is less. The contact angle follows from it by the Young–Dupré equation.", "method": "r²SCAN+rVV10 with PAW at 450 eV, in the DFT code. The learned potential PET-MAD searched for the face's reconstruction and the film's placing, and DFT relaxed the lowest that it found, with the ceramic's lower half held and the film's outer layers rigid. There is no dipole correction. Each material's crystal and surface energy, and an insulator's band edges, were calculated once beforehand, and aren't among this design's timed runs.", "check_against_measurements": {"summary": "This method failed its check. On 45 pairs that would react, changes in the work of adhesion were 1.3 J/m² from those of liquid drops, mostly read at second hand, where 0.45 was allowed and predicting none gives 0.94. Under half of the large changes had the right sign. The drops' works were divided by 0.78, for temperature. A real drop lies on the products of its reaction, while this film lies on the unreacted crystal. The angle was not scored, and the height and any barrier are unchecked.", "properties": {}}, "work_of_adhesion_J_per_m2": 2.33, "work_to_part_J_per_m2": 2.33, "work_to_part_before_sides_relax_J_per_m2": 3.23, "work_to_part_by_PET_MAD_J_per_m2": 2.01, "given_back_as_sides_relax_J_per_m2": {"film": 0.39, "ceramic": 0.51}, "contact_angle_degrees": 19, "metal_surface_energy_J_per_m2": 1.2, "ceramic_surface_energy_mean_of_both_faces_J_per_m2": 1.63, "first_layer_above_highest_ceramic_atom_angstrom": 1.18, "first_layer_to_nearest_ceramic_atom": {"Al–Si": {"least_angstrom": 2.4, "mean_angstrom": 2.64, "film_atoms": 13, "film_atoms_near_the_least": 11, "near_means_within_angstrom": 0.35}, "Al–Pt": {"least_angstrom": 2.47, "mean_angstrom": 2.66, "film_atoms": 13, "film_atoms_near_the_least": 12, "near_means_within_angstrom": 0.35}}, "in_the_top_angstrom_of_a_cell_of_the_bare_face": "2 Si and 2 Pt", "area_angstrom2": 108.2, "film_principal_strains": [0.063, -0.0157], "angle_as_laid_between_film_shortest_in_plane_bond_and_face_shortest_repeat_degrees": 14.4, "k_mesh": [3, 2, 1], "crystals": ["PtSi is indexed in Pnma, with a = 5.602 Å, b = 3.598 Å, c = 5.934 Å, as DFT relaxed it. It started from the Crystallography Open Database's entry 2106969, which PET-MAD relaxed first."], "structure_relaxed_by_PET_MAD": {"cell_angstrom": [[-9.12, 0.0, 0.0], [0.0, -11.868, 0.0], [0.0, 0.0, 26.862]], "elements": ["Si", "Si", "Si", "Si", "Pt", "Pt", "Pt", "Pt", "Pt", "Pt", "Pt", "Pt", "Si", "Si", "Si", "Si", "Si", "Si", "Si", "Si", "Pt", "Pt", "Pt", "Pt", "Pt", "Pt", "Pt", "Pt", "Si", "Si", "Si", "Si", "Si", "Si", "Si", "Si", "Pt", "Pt", "Pt", "Pt", "Pt", "Pt", "Pt", "Pt", "Si", "Si", "Si", "Si", "Si", "Si", "Si", "Si", "Pt", "Pt", "Pt", "Pt", "Pt", "Pt", "Pt", "Pt", "Si", "Si", "Si", "Si", "Al", "Al", "Al", "Al", "Al", "Al", "Al", "Al", "Al", "Al", "Al", "Al", "Al", "Al", "Al", "Al", "Al", "Al", "Al", "Al", "Al", "Al", "Al", "Al", "Al", "Al", "Al", "Al", "Al", "Al", "Al", "Al", "Al", "Al", "Al", "Al", "Al", "Al", "Al", "Al", "Al", "Al", "Al", "Al", "Al", "Al", "Al", "Al", "Al", "Al", "Al", "Al"], "positions_angstrom": [[-1.328, -2.23, 5.5], [-1.328, -8.164, 5.5], [-5.888, -0.741, 5.501], [-5.888, -6.675, 5.501], [-3.506, -1.153, 5.881], [-3.506, -7.087, 5.881], [-8.067, -1.817, 5.883], [-8.067, -7.752, 5.883], [-4.966, -4.889, 6.846], [-4.966, -10.823, 6.846], [-0.406, -4.015, 6.846], [-0.406, -9.949, 6.846], [-2.42, -5.294, 6.981], [-2.42, -11.229, 6.981], [-6.98, -3.608, 6.982], [-6.98, -9.543, 6.982], [-8.96, -0.367, 7.447], [-8.96, -6.301, 7.447], [-4.399, -2.604, 7.444], [-4.399, -8.538, 7.444], [-6.331, -1.231, 8.015], [-6.331, -7.165, 8.015], [-1.772, -1.738, 8.015], [-1.772, -7.672, 8.015], [-7.828, -4.789, 8.986], [-7.828, -10.723, 8.986], [-3.268, -4.112, 8.986], [-3.268, -10.047, 8.986], [-5.278, -5.445, 9.333], [-5.278, -11.379, 9.333], [-0.718, -3.456, 9.333], [-0.718, -9.39, 9.333], [-7.155, -2.558, 9.792], [-7.191, -8.469, 9.81], [-2.631, -0.438, 9.76], [-2.644, -6.375, 9.769], [0.033, -1.146, 10.106], [-0.04, -7.071, 10.176], [-4.61, -1.808, 10.121], [-4.597, -7.746, 10.161], [-1.558, -4.817, 11.217], [-1.482, -10.722, 11.15], [-6.062, -4.162, 11.2], [-6.08, -10.088, 11.238], [-8.144, -5.437, 11.792], [-8.094, -11.455, 11.73], [-3.645, -3.526, 11.674], [-3.54, -9.351, 11.612], [-5.471, -0.563, 12.004], [-5.569, -6.488, 11.937], [-0.855, -2.484, 11.862], [-0.96, -8.31, 11.995], [-2.868, -1.281, 12.253], [-2.942, -7.132, 12.583], [-7.432, -1.856, 12.4], [-7.513, -7.733, 12.433], [-4.771, -4.974, 13.6], [-4.276, -10.862, 13.406], [-9.082, -3.955, 13.558], [-9.131, -9.938, 13.464], [-2.221, -4.964, 13.618], [-1.888, -11.466, 13.623], [-5.782, -2.722, 13.959], [-6.61, -9.604, 13.646], [-12.452, -6.598, 15.254], [-9.596, -5.622, 15.453], [-6.979, -4.645, 15.15], [-12.907, -3.782, 15.587], [-11.688, -9.008, 14.374], [-8.799, -8.281, 15.351], [-6.113, -7.198, 14.748], [-10.745, -12.004, 15.959], [-7.992, -11.115, 15.447], [-14.294, -10.129, 15.602], [-10.953, -2.324, 14.434], [-8.052, -13.94, 15.021], [-13.528, -12.824, 15.144], [-13.997, -5.597, 17.394], [-11.188, -4.735, 17.45], [-8.465, -3.869, 17.38], [-5.742, -2.895, 17.26], [-13.327, -8.302, 17.276], [-10.598, -7.5, 17.274], [-7.538, -6.518, 17.178], [-12.622, -11.06, 17.511], [-9.716, -10.085, 17.433], [-7.033, -9.232, 17.374], [-11.951, -13.881, 17.39], [-8.92, -13.024, 17.438], [-6.201, -12.044, 17.317], [-12.246, -6.528, 19.367], [-9.44, -5.616, 19.367], [-6.634, -4.703, 19.367], [-12.948, -3.79, 19.367], [-11.544, -9.267, 19.367], [-8.738, -8.354, 19.367], [-5.932, -7.442, 19.367], [-10.843, -12.006, 19.367], [-8.037, -11.093, 19.367], [-14.351, -10.18, 19.367], [-10.141, -2.877, 19.367], [-7.335, -13.832, 19.367], [-13.649, -12.919, 19.367], [-14.0, -5.616, 21.362], [-11.194, -4.703, 21.362], [-8.388, -3.79, 21.362], [-5.581, -2.877, 21.362], [-13.298, -8.354, 21.362], [-10.492, -7.442, 21.362], [-7.686, -6.528, 21.362], [-12.597, -11.093, 21.362], [-9.791, -10.18, 21.362], [-6.984, -9.267, 21.362], [-11.895, -13.832, 21.362], [-9.089, -12.919, 21.362], [-6.283, -12.006, 21.362]]}, "structure_relaxed_by_DFT": {"cell_angstrom": [[-9.12, 0.0, 0.0], [0.0, -11.868, 0.0], [0.0, 0.0, 26.862]], "elements": ["Si", "Si", "Si", "Si", "Pt", "Pt", "Pt", "Pt", "Pt", "Pt", "Pt", "Pt", "Si", "Si", "Si", "Si", "Si", "Si", "Si", "Si", "Pt", "Pt", "Pt", "Pt", "Pt", "Pt", "Pt", "Pt", "Si", "Si", "Si", "Si", "Si", "Si", "Si", "Si", "Pt", "Pt", "Pt", "Pt", "Pt", "Pt", "Pt", "Pt", "Si", "Si", "Si", "Si", "Si", "Si", "Si", "Si", "Pt", "Pt", "Pt", "Pt", "Pt", "Pt", "Pt", "Pt", "Si", "Si", "Si", "Si", "Al", "Al", "Al", "Al", "Al", "Al", "Al", "Al", "Al", "Al", "Al", "Al", "Al", "Al", "Al", "Al", "Al", "Al", "Al", "Al", "Al", "Al", "Al", "Al", "Al", "Al", "Al", "Al", "Al", "Al", "Al", "Al", "Al", "Al", "Al", "Al", "Al", "Al", "Al", "Al", "Al", "Al", "Al", "Al", "Al", "Al", "Al", "Al", "Al", "Al", "Al", "Al"], "positions_angstrom": [[-1.328, -2.23, 5.5], [-1.328, -8.164, 5.5], [-5.888, -0.741, 5.501], [-5.888, -6.675, 5.501], [-3.506, -1.153, 5.881], [-3.506, -7.087, 5.881], [-8.067, -1.817, 5.883], [-8.067, -7.752, 5.883], [-4.966, -4.889, 6.846], [-4.966, -10.823, 6.846], [-0.406, -4.015, 6.846], [-0.406, -9.949, 6.846], [-2.42, -5.294, 6.981], [-2.42, -11.229, 6.981], [-6.98, -3.608, 6.982], [-6.98, -9.543, 6.982], [-8.96, -0.367, 7.447], [-8.96, -6.301, 7.447], [-4.399, -2.604, 7.444], [-4.399, -8.538, 7.444], [-6.331, -1.231, 8.015], [-6.331, -7.165, 8.015], [-1.772, -1.738, 8.015], [-1.772, -7.672, 8.015], [-7.828, -4.789, 8.986], [-7.828, -10.723, 8.986], [-3.268, -4.112, 8.986], [-3.268, -10.047, 8.986], [-5.278, -5.445, 9.333], [-5.278, -11.379, 9.333], [-0.718, -3.456, 9.333], [-0.718, -9.39, 9.333], [-7.192, -2.549, 9.78], [-7.237, -8.457, 9.785], [-2.679, -0.457, 9.753], [-2.683, -6.391, 9.772], [0.014, -1.148, 10.098], [-0.062, -7.083, 10.191], [-4.658, -1.822, 10.13], [-4.631, -7.75, 10.166], [-1.584, -4.818, 11.183], [-1.524, -10.717, 11.122], [-6.109, -4.174, 11.169], [-6.14, -10.083, 11.187], [-8.169, -5.438, 11.758], [-8.139, -11.458, 11.694], [-3.676, -3.528, 11.637], [-3.581, -9.375, 11.565], [-5.526, -0.566, 11.997], [-5.61, -6.497, 11.945], [-0.882, -2.481, 11.832], [-0.991, -8.31, 12.014], [-2.88, -1.28, 12.205], [-2.974, -7.154, 12.575], [-7.463, -1.861, 12.399], [-7.542, -7.735, 12.464], [-4.761, -4.957, 13.543], [-4.342, -10.87, 13.351], [-9.109, -3.969, 13.493], [-9.165, -9.975, 13.436], [-2.226, -4.992, 13.556], [-1.973, -11.436, 13.567], [-5.81, -2.73, 13.953], [-6.678, -9.67, 13.556], [-12.449, -6.546, 15.214], [-9.614, -5.58, 15.394], [-7.006, -4.671, 15.055], [-12.902, -3.756, 15.514], [-11.801, -9.008, 14.344], [-8.825, -8.288, 15.286], [-6.132, -7.233, 14.712], [-10.729, -12.0, 15.876], [-7.996, -11.094, 15.43], [-14.36, -10.102, 15.52], [-10.964, -2.302, 14.356], [-8.112, -13.998, 14.968], [-13.503, -12.818, 15.07], [-14.005, -5.565, 17.329], [-11.206, -4.707, 17.383], [-8.454, -3.821, 17.324], [-5.749, -2.874, 17.152], [-13.322, -8.286, 17.153], [-10.557, -7.46, 17.255], [-7.578, -6.477, 17.128], [-12.62, -11.046, 17.415], [-9.751, -10.088, 17.382], [-7.039, -9.201, 17.308], [-11.96, -13.856, 17.314], [-8.908, -12.979, 17.367], [-6.183, -12.002, 17.284], [-12.246, -6.523, 19.303], [-9.44, -5.61, 19.303], [-6.633, -4.697, 19.303], [-12.947, -3.784, 19.303], [-11.544, -9.262, 19.303], [-8.738, -8.349, 19.303], [-5.932, -7.436, 19.303], [-10.843, -12.001, 19.303], [-8.036, -11.088, 19.303], [-14.35, -10.175, 19.303], [-10.141, -2.871, 19.303], [-7.335, -13.827, 19.303], [-13.649, -12.914, 19.303], [-14.0, -5.61, 21.298], [-11.194, -4.697, 21.298], [-8.387, -3.784, 21.298], [-5.581, -2.871, 21.298], [-13.298, -8.349, 21.298], [-10.492, -7.436, 21.298], [-7.686, -6.523, 21.298], [-12.597, -11.088, 21.298], [-9.79, -10.175, 21.298], [-6.984, -9.262, 21.298], [-11.895, -13.827, 21.298], [-9.089, -12.914, 21.298], [-6.283, -12.001, 21.298]]}, "notes_on_the_results": {"warnings": ["The ceramic's top, from which the height is taken, is at its highest Si, and 0.32 Å above the bare face's. Of the atoms in its outer 1 Å, 1 of 4 Si has risen by 0.32 Å and 3 of 4 Pt have risen by 0.18 to 0.29 Å. The rest have kept their heights within 0.1 Å.", "By PET-MAD's energies of known phases, these two would react, by 0.37 eV an atom. This is their contact before any new phase has grown."]}, "run_times": ["search of a film's placings with PET-MAD (116 atoms): 181 s on 16 vCPUs (AMD EPYC).", "r²SCAN+rVV10 relaxation of a slab, 5 runs (52 to 116 atoms): 31 to 652 s each on 16 vCPUs (Intel Xeon)."]}